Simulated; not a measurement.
{"material": "amorphous Sr₀.₉Hf₀.₁O₁.₁ on monolayer WS₂", "family": "amorphous insulators on monolayer channels", "design": {"channel": "WS2", "host": "Sr", "guest": "Hf", "share": 0.1, "nitrogen": 0}, "what": "band alignment of amorphous Sr₀.₉Hf₀.₁O₁.₁ and monolayer WS₂, as the mean of 10 stacks", "method": "A stack is periodic, with one perfect trigonal prismatic sheet of 12 formula units between the two faces of a film of the insulator. The film was melted and quenched alone by the learned potential PET-MAD, with every mass set to 25 u, and four hydrogens on each face, which extra anions balance (two H₂O in an oxide). Restraints kept it within 21 Å, the anions apart, and each hydrogen on an anion near its face. That potential, with D3's dispersion, laid the sheet on the film and set the stack's height. Then r²SCAN+rVV10 relaxed its atoms for up to about eight steps at Γ, and r²SCAN at one other k-point lined up the sheet and the film's middle by the potentials at their atoms. The insulator's edges are medians over 5 cells of the glass alone, which PET-MAD quenched and r²SCAN relaxed. They are from PBE0 with 1/ε∞ of exact exchange, in one snapshot of PET-MAD's zero-point and 300 K vibrations. The sheet is cut from the 2H crystal, as r²SCAN+rVV10 relaxes that. Its edges are the free sheet's in HSE06, each moved as spin–orbit coupling moves r²SCAN's. The code is our DFT code, but for the crystal, the spin–orbit shifts and the glass's ε∞, which are VASP's. VASP is version 6.6.1, in our patched build r9 for the channel, and our patched build r10 for the permittivity. Stacks and cells of the glass are tested by their structures, with limits of our own, and those that fail are left out of the means. A stack fails if its film flew apart in the melt, if its film is polarised, if it holds a molecule of N₂, or if it partly crystallised. A cell of the glass fails for either of the last two reasons, and also counts as partly crystallised if neighbouring cations' bond-order vectors q₆ overlap by over 0.5 on average. One with a bond between two anions is also run in r²SCAN on 2×2×2 k-points, and fails unless it has a gap of at least 0.5 eV there. Any that fail several tests are counted under only one. The method's own check against measurements was made without these tests. A film counts as polarised if its ions' formal charges, such as −2 for O, add up to a dipole of over 15 e Å, or if its potential varies by over 1 eV with depth. That potential is r²SCAN's at the atoms, less the bulk glass's, averaged over each of six layers 3 Å deep, and without the part that the two surfaces share in the median of this design's films. PET-MAD gives forces in two ways, as the gradient of its energy and by a quicker direct prediction, which needn't agree with it. The glass alone was quenched with the gradient. The stacks, and the glasses in the method's own check against measurements, were quenched with the direct forces. The optical permittivity is from r²SCAN in VASP.", "check_against_measurements": {"summary": "This method failed its check, against 20 barriers for holes by photoemission on MoS₂ and WS₂ of one or more layers. A change of insulator was 1.31 eV off (root mean square), where 0.5 was allowed and predicting no change gives 1.28. The values were 1.0 eV off, and the worst, one each of TiO₂ and ZnO, 2.5 eV. Three changes of channel on silica were 0.95 eV off, against 0.57. Six conduction edges by internal photoemission were from 0.4 eV too low to 1.4 eV too high. These figures are from before hydrogen was tethered to the anions in the melt. The channel's gap, which the barrier for electrons subtracts, is unchecked, as are the density, the permittivity and the bonds.", "properties": {}}, "caveats": ["A stack has a gap if r²SCAN gives it over 0.3 eV at its one k-point. The others are averaged in, and the mean is unsound if they are the majority.", "By our own rule, a cell is partly crystallised if its cations' strongest Bragg peak is over half a perfect crystal's. Glassy ones have 0.15 to 0.4 of it, and some lie between.", "The hybrid's gaps of these glasses can miss those of real films by about 2 eV either way. Silica's is 9.9 eV against a measured 8.9 (Afanas'ev and Stesmans, 2000).", "The quick quench leaves defects in some films, such as molecules of water, or silicon with under four anions."], "caution": "Some of these results are doubtful; see the notes after them.", "percent_of_stacks_with_a_gap": 20.0, "channel_gap_ev": 2.09, "values": {"electron_barrier_ev": null, "hole_barrier_ev": null, "insulator_gap_ev": 4.598, "density_g_cm3": 4.689, "optical_permittivity": 3.3}, "standard_errors_of_sampling": {"electron_barrier_ev": 0.103, "hole_barrier_ev": 0.066, "insulator_gap_ev": 0.096, "density_g_cm3": 0.024, "optical_permittivity": 0.011}, "standard_deviation_between_stacks_ev": 0.189, "with_the_glass_edges_from": {"r2scan": {"electron_barrier_ev": null, "hole_barrier_ev": null}, "hse06": {"electron_barrier_ev": null, "hole_barrier_ev": null}, "dielectric_dependent_pbe0_at_rest": {"electron_barrier_ev": null, "hole_barrier_ev": null}}, "tests_of_the_structures": {"stacks": {"calculated": 16, "passed": 10, "partly_crystallised": 4, "polarised": 2}, "cells_of_the_glass": {"calculated": 6, "passed": 5, "partly_crystallised": 1}}, "estimate_for_four_sheets": {"how": "No such stack was calculated. Four free sheets' edges are placed by the potentials at their outermost sheet's atoms, in the monolayer's line-up. They are from a 6×6 k-mesh, which can widen the gap by about 0.1 eV.", "electron_barrier_ev": null, "hole_barrier_ev": null, "channel_gap_ev": 1.674}, "definitions": "The barrier for holes is the channel's valence edge less the insulator's, and that for electrons is the insulator's conduction edge less the channel's. By our own rule, the glass's valence edge passes over one filled level for every 20 anions, which in oxides usually puts it 0.2 to 0.7 eV under the highest, and with nitrogen can put it further. Its conduction edge passes over up to as many empty levels that are spread over fewer than ten atoms.", "notes_on_the_results": {"caveats": ["The barriers rest on the dipoles of the film's faces, which the potential and the assumed amount of hydrogen set, and the standard errors leave that out. The potential feels no long-range field, and nothing keeps a film unpolarised. So a stack's barriers are for the film's middle, between faces whose own can differ by up to 1 eV in the stacks that count. An insulator that is grown on a sheet may meet it quite differently, and its screening of the sheet's gap isn't included."], "why_null": "Most of this design's stacks have no gap, so charge can cross their interfaces and pin the line-up. The mean barriers are left null, as are those of each stack with no gap."}, "run_times": ["r²SCAN and HSE06 on the channel in our DFT code, 2 runs (3 to 12 atoms): 22 to 28 s each on 16 vCPUs (AMD EPYC, Intel Xeon).", "melt and quench of the film with PET-MAD, 16 runs (121 atoms): 1,746 to 2,391 s each on 4 vCPUs (AMD EPYC).", "relaxation of the sheet on the film with PET-MAD and D3, 16 runs (157 atoms): 181 to 822 s each on 4 vCPUs (AMD EPYC, Intel Xeon).", "r²SCAN+rVV10 relaxation of the stack in our DFT code, 16 runs (157 atoms): 100 to 412 s each on 16 vCPUs (AMD EPYC, Intel Xeon).", "melt, quench and vibrations of the glass with PET-MAD, on its energy's gradient, 6 runs (101 atoms): 2,494 to 2,676 s each on 4 vCPUs (AMD EPYC).", "r²SCAN relaxation of the glass in our DFT code, 6 runs (101 atoms): 129 to 634 s each on 16 vCPUs (AMD EPYC, Intel Xeon).", "levels of the glass in our DFT code, once with HSE06 and twice with dielectric-dependent PBE0, 6 runs (101 atoms): 382 to 730 s each on 16 vCPUs (AMD EPYC, Intel Xeon)."]}